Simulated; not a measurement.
{"formula": "BaCuScS3", "space_group": "Cmcm", "property": "electric field gradients and quadrupole couplings", "method": {"name": "r²SCAN", "program": "dft", "known_error": "In our tests on 74 crystals, 83 quadrupole couplings of various elements lay typically 10% from the measured ones, and within 25% four times in five, though small ones can be far off."}, "notes": ["The gradients are for atoms at rest. Vzz is the tensor's principal value of largest size. A coupling is the size of eQVzz/h, for the isotope's tabulated quadrupole moment Q (Stone, IAEA, INDC(NDS)-0833, 2021). A site's number counts its element's sites in the structure's order.", "The remaining notes are on the crystal's structure and ground state.", "r²SCAN puts Cu's and Ag's filled d levels too high, so such a compound's gap is typically 0.6 to 1.1 eV too narrow, and can close."], "structure": {"cell": {"a": 3.894, "b": 13.446, "c": 9.805}, "sites": [["Ba", "4c", 0, 0.256, 0.25], ["Cu", "4c", 0, 0.5328, 0.25], ["Sc", "4a", 0, 0, 0], ["S", "4c", 0, 0.9375, 0.25], ["S", "8f", 0, 0.3732, 0.5545]], "relaxed_in": "r²SCAN", "starting_structure": "a calculated one from the Open Quantum Materials Database"}, "values": {"sites": {"Ba": {"Vzz_1e21_V_per_m2": 4.55, "asymmetry": 0.76, "isotope": "137Ba", "quadrupole_coupling_size_MHz": 25.9, "highest_NQR_line_MHz": 14.2}, "Cu": {"Vzz_1e21_V_per_m2": -0.82, "asymmetry": 0.36, "Vzz_axis": "along c", "isotope": "63Cu", "quadrupole_coupling_size_MHz": 4.38, "highest_NQR_line_MHz": 2.24}, "Sc": {"Vzz_1e21_V_per_m2": 0.92, "asymmetry": 0.28, "isotope": "45Sc", "quadrupole_coupling_size_MHz": 4.9, "highest_NQR_line_MHz": 1.04}, "S1": {"Vzz_1e21_V_per_m2": 2.66, "asymmetry": 0.73, "isotope": "33S", "quadrupole_coupling_size_MHz": 4.47, "highest_NQR_line_MHz": 2.42}, "S2": {"Vzz_1e21_V_per_m2": 2.97, "asymmetry": 0.41, "isotope": "33S", "quadrupole_coupling_size_MHz": 4.98, "highest_NQR_line_MHz": 2.56}}}, "ground_state": {"method": "r²SCAN", "program": "dft", "energy_above_hull_meV_per_atom": 0, "magnetic_order": "none"}, "notes_on_the_results": {"notes": ["By Löwdin's projections, Cu's d orbitals hold 9.75 electrons, and dxy + dx²−y² − (dxz + dyz)/2 − dz² is +0.02, with z along the axis of Vzz. These counts move charge from anions to cations, so they compare only between sites with like neighbours, and to about 0.03 electron. A positive imbalance makes Vzz more positive, but uneven p orbitals, which aren't counted, often outweigh it.", "The remaining notes are on the crystal's structure and ground state.", "The crystal's relaxation began in space group Pnma with 24 atoms in the primitive cell, and ended within 0.03 Å of the higher symmetry of space group Cmcm."]}, "run_times": {"this_property": ["r²SCAN single point with electric field gradients (12 atoms, 160 k-points): 19 s on 4 vCPUs (AMD EPYC).", "r²SCAN single point (12 atoms, 160 k-points): 21 s on 4 vCPUs (AMD EPYC).", "Together these used 2.7 vCPU-minutes."]}}